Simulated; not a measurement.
{"formula": "ZrCoCuIn", "space_group": "F-43m", "property": "altermagnetism and spin splitting", "method": {"name": "r²SCAN", "program": "dft", "known_error": "Its classing of a given order agreed with a second analysis for all 137 antiferromagnets in our tests, so it is as sure as the calculated order and structure."}, "notes": ["In the calculated order, spins are opposed in half of the Co–Co pairs at 4.50 Å and in all at 6.36 Å. The real crystal's pattern can be another.", "The remaining notes are on the crystal's structure and ground state.", "r²SCAN puts the magnetic metals Cr, Fe and Co too low in energy beside many of their compounds, so one that has been made can seem unstable, most of all where that element is among its competing phases.", "r²SCAN can give a metal moments that are too large, or that the real one lacks, and can choose the wrong order."], "caution": "The crystal's structure or ground state is in some doubt; see the notes after the results.", "values": {"is_altermagnet": false, "largest_spin_moment_within_a_sphere_μB": 1.61}, "structure": {"cell": {"a": 6.364}, "sites": [["Zr", "4a", 0, 0, 0], ["Co", "4c", 0.25, 0.25, 0.25], ["Cu", "4d", 0.75, 0.75, 0.75], ["In", "4b", 0.5, 0.5, 0.5]], "relaxed_in": "r²SCAN", "starting_structure": "a calculated one from the Open Quantum Materials Database"}, "ground_state": {"method": "r²SCAN", "program": "dft", "energy_above_hull_meV_per_atom": 35, "magnetic_order": "antiferromagnetic"}, "notes_on_the_results": {"notes": ["It isn't an altermagnet, since a translation takes one spin's atoms to the other's, which makes the two spins' bands the same at every k-point. None of the orders that were searched is one.", "The remaining notes are on the crystal's structure and ground state.", "In its magnetic order, a distortion strains the crystal by up to 0.2% and shifts atoms by up to 0.01 Å, which is averaged out in the structure that is given."]}}